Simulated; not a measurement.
{"formula": "La5SbP4", "space_group": "C2/m", "property": "band gap", "method": {"name": "HSE06, without phonons or spin–orbit coupling, but for the values that name the coupling", "program": "dft", "known_error": "In our tests HSE06 closed several narrow gaps, of up to 0.3 eV, and an optical one of 0.75 eV. A zero can also be false where the real crystal has a lower symmetry."}, "values": {"band_gap_eV": 0.0, "band_gap_with_spin_orbit_eV": 0.0}, "structure": {"cell": {"a": 14.417, "b": 4.336, "c": 10.672, "beta": 119.55}, "sites": [["La", "2a", 0, 0, 0], ["La", "4i", 0.2046, 0, 0.8108], ["La", "4i", 0.3928, 0, 0.6084], ["Sb", "2c", 0, 0, 0.5], ["P", "4i", 0.2013, 0, 0.2953], ["P", "4i", 0.4018, 0, 0.0997]], "relaxed_in": "r²SCAN+rVV10", "starting_structure": "a calculated one from the Alexandria database"}, "ground_state": {"method": "r²SCAN+rVV10", "program": "dft", "energy_above_hull_meV_per_atom": 27, "band_gap_eV": 0.0, "band_gap_with_spin_orbit_eV": 0.0, "magnetic_order": "none"}, "notes_on_the_results": {"notes": ["The valence and conduction bands overlap, by at least 0.22 eV.", "When HSE06 is made self-consistent with spin–orbit coupling, any gap is still under 0.05 eV."]}, "run_times": {"this_property": ["HSE06 single point with band energies (10 atoms, 54 k-points, bands at 4 k-points): 27 s on 16 vCPUs (AMD EPYC).", "HSE06+SOC single point with band energies (10 atoms, 54 k-points, bands at 2 k-points): 1.9 min on 32 vCPUs (AMD EPYC).", "Together these used 70 vCPU-minutes."]}}